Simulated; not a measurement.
{"formula": "ScCo3C", "space_group": "Pm-3m", "property": "dilute substitutional solute", "of": {"solute": "Sr"}, "method": {"name": "r²SCAN supercell, relaxed in a fixed cell and corrected for its strain", "program": "dft", "known_error": "In pure non-magnetic metals, plain r²SCAN missed 22 measured heats of solution by 0.13 eV on average and up to 0.5, 32 changes of volume by 0.6 Å³ and up to 3.8, with transition metals' the worst, and 18 bindings with a vacancy by 0.07 eV and up to 0.2, and all three heats at saturation were 0.3 to 0.7 eV too high; no compound was checked; no magnet was checked in this functional."}, "notes": ["One atom of Sr took the place of one of Sc or Co or C in a ferromagnetic supercell of 60 atoms that repeats every 9.4 Å, and the atoms were relaxed in the fixed cell. Each of three unlike sites was calculated.", "The remaining notes are on the crystal's structure and ground state.", "r²SCAN puts the magnetic metals Cr, Fe and Co too low in energy beside many of their compounds, so one that has been made can seem unstable, most of all where that element is among its competing phases.", "r²SCAN can give a metal moments that are too large, or that the real one lacks, and can choose the wrong order."], "caution": "Some of these results are doubtful; see the notes after them.", "values": {"replaces": "Sc", "heat_of_solution_from_its_element_eV": 2.16, "chemical_potential_of_the_replaced_atom_for_that_heat_from_its_element_eV": -0.83, "heat_of_solution_at_saturation_eV": 2.16, "change_of_volume_Å3_per_solute_atom": 7.5}, "structure": {"cell": {"a": 3.833}, "sites": [["Sc", "1a", 0, 0, 0], ["Co", "3c", 0, 0.5, 0.5], ["C", "1b", 0.5, 0.5, 0.5]], "relaxed_in": "r²SCAN", "starting_structure": "a calculated one from the Materials Project"}, "ground_state": {"method": "r²SCAN", "program": "dft", "energy_above_hull_meV_per_atom": 84, "magnetic_order": "ferromagnetic"}, "notes_on_the_results": {"notes": ["Its heat of solution on Sc is 2.16 eV, counted from fcc Sr (space group Fm-3m, ferromagnetic in r²SCAN, unlike the real metal; the moments lower that metal by about 8 meV per Sr atom). By these energies the host lies above a mixture of other phases, and so can't grow in equilibrium. The conditions that those would set stand in for its growth, with a chemical potential, counted from the element at 0 K, of −0.83 eV for Sc. The heat would be 4.85 eV on Co and 8.05 eV on C. None of the compounds of Sr that were calculated would form first in that growth, so the heat at saturation is the same. The higher the heat at saturation, the less dissolves. The host lies 84 meV per atom above its competing phases of other formulas, and is taken as level with them for the chemical potentials, which is a convention: setting them by the host and some of those phases could move a heat by many times that much.", "With the Sr on Sc, relaxing moves the nearest atoms: 12 Co by 0.13 Å outwards. The Sr stays on the site, and as nearest neighbours has 12 Co at 2.84 Å and 8 C at 3.30 Å. By the cell's stress and the host's bulk modulus, each atom of Sr would swell the crystal by 7.5 Å³, or 67% of a mean atom's volume. For the fixed cell's strain, 0.03 eV has been taken off its energy there. For a large misfit, larger cells changed the heats by up to 0.2 eV in our three tests, and may change them by more. The Sr has next to no moment. It changes the crystal's net moment by −1.45 μB.", "On Co the Sr would change the volume by +20.6 Å³, and has 2 C at 2.33 Å. On C it would change the volume by +21.2 Å³, ends 1.84 Å off the site, and has 3 Co at 2.38 Å, 1 Sc at 2.45 Å and 1 C at 2.80 Å.", "No site between the atoms was calculated. Each cell was relaxed again after the Sr had been pushed 0.3 Å off its place, so that no symmetry could hold it. That lowered the cell's energy by 1.94 eV for the lone Sr on C, and the results above are for that form. A lower form may still have been missed. Zero-point motion and the entropy of vibrations are left out."]}, "run_times": {"this_property": ["Choice of a supercell: 2 s on 16 vCPUs (AMD EPYC).", "r²SCAN single point, 3 runs (5 atoms, 2,592 k-points, spin-polarised): 81 to 93 s each on 4 vCPUs (Intel Xeon), summing to 4.5 min.", "r²SCAN single point, 4 runs (60 atoms, 6×6×6 k-mesh, spin-polarised): 5.6 to 25 min each on 16 vCPUs, summing to 43 min.", "r²SCAN relaxation in a fixed cell, 10 runs (60 atoms, 3×3×3 k-mesh, spin-polarised): from 50 s (5 steps) to 7.0 min (20 steps) on 16 vCPUs, summing to 30 min.", "Together these used 20 vCPU-hours.", "Its runs, timed or not, include those on the perfect crystal, but not any shared ones behind its elements' energies and its competing phases."]}}